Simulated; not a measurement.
{"formula": "Na2CaMgSb2", "space_group": "Pmc2_1", "property": "spin–orbit splittings at the band edges", "method": {"name": "r²SCAN with spin–orbit coupling", "program": "dft", "known_error": "In our tests on 11 semiconductors with no atom heavier than tellurium, r²SCAN's split-off energies were typically 5% under the measured ones (in Carrier and Wei, arXiv:cond-mat/0403409), while its gaps are usually too narrow, and its spin splittings have had only one test against measurement (Sakano et al., arXiv:1205.3005)."}, "notes": ["The bands, and so the gap, were made self-consistent with spin–orbit coupling, with no atom moved.", "Coordinates of k are in the reciprocal axes of the conventional cell.", "The remaining notes are on the crystal's structure and ground state.", "The gap in r²SCAN+rVV10 is typically 20 to 30% too narrow, by our tests.", "With spin–orbit coupling a gap in r²SCAN+rVV10 is usually too narrow, so it needn't be nearer the real one than the gap without."], "caution": "Some of these results are doubtful; see the notes after them.", "structure": {"cell": {"a": 4.706, "b": 9.037, "c": 7.773}, "sites": [["Na", "2a", 0, 0.1656, 0], ["Na", "2b", 0.5, 0.0827, 0.3184], ["Ca", "2a", 0, 0.4437, 0.3605], ["Mg", "2b", 0.5, 0.3129, 0.7021], ["Sb", "2a", 0, 0.1629, 0.601], ["Sb", "2b", 0.5, 0.3819, 0.0749]], "relaxed_in": "r²SCAN+rVV10", "starting_structure": "a calculated one, made by putting other elements into a structure from the Materials Project or the Crystallography Open Database and relaxing it with the learned potential PET-OMat"}, "values": {"r²SCAN_gap_without_the_coupling_eV": 1.33, "r²SCAN_gap_with_the_coupling_eV": 1.19, "valence_top_at": "near k = (0.03, 0, 0)", "conduction_bottom_at": "zone-boundary point k = (0.5, 0.5, 0)", "valence_spin_splitting_meV": 40, "valence_spin_splitting_coefficient_α_eV_Å": 0.56, "conduction_spin_splitting_meV": 0, "conduction_spin_splitting_coefficient_α_eV_Å": 0.11}, "ground_state": {"method": "r²SCAN+rVV10", "program": "dft", "energy_above_hull_meV_per_atom": 0, "magnetic_order": "none"}, "notes_on_the_results": {"notes": ["Without the coupling, the valence edge at Γ has three levels within 310 meV. With it, the second pair of levels there lies 199 meV lower than the first, and the third 713 meV lower. The closest fit to one threefold level has a split-off energy of 574 meV. That doesn't count as a value, since levels so far apart may be unrelated, and fit by chance.", "Without the coupling, the conduction edge isn't a threefold level that lies clear of the other bands, so it gets no split-off energy.", "Spins at the valence edge: the band's two branches lie 40 meV apart. The edge lies 0.042 Å⁻¹ from Γ, where time reversal makes them meet, and 11 meV higher than the band there. Near Γ they part by 2αk, with a linear coefficient α of 0.56 eV Å along [1 0 0] and next to nothing across it. The spins keep mostly to one axis, along [0 1 0]. Their component along it makes up 100% of their squared length, with each direction of k weighted by its splitting squared. Rashba's pattern makes up 53% of the spins' squared length, with the same weights.", "Spins at the conduction edge: the band's two branches lie within 1 meV of each other. Near the zone-boundary point k = (0.5, 0.5, 0) they part by 2αk, with a linear coefficient α of 0.11 eV Å along [0 1 0], under 0.05 along [1 0 0], and next to nothing at right angles to both. The spins keep mostly to one axis, along [1 0 0]. Their component along it makes up 91% of their squared length, with each direction of k weighted by its splitting squared. Rashba's pattern makes up 22% of the spins' squared length, with the same weights."]}, "run_times": {"this_property": ["r²SCAN single point, 2 runs (12 atoms): 15 s (45 k-points) and 33 s (128 k-points) on 4 vCPUs (Intel Xeon).", "r²SCAN single point with band energies (12 atoms, 45 k-points, bands at 67 k-points): 10 s on 16 vCPUs (Intel Xeon).", "r²SCAN single point with band energies, 2 runs (12 atoms, 45 k-points): 10 s (bands at 7 k-points) and 16 s (bands at 15 k-points) on 4 vCPUs (Intel Xeon).", "r²SCAN+SOC single point with band energies (12 atoms, 45 k-points, with a search for the band edges over many further k-points): 68 s on 16 vCPUs (Intel Xeon).", "Together these used 26 vCPU-minutes."]}}